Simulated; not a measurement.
{"formula": "InAlO2", "space_group": "R-3m", "property": "Seebeck coefficient against doping and temperature", "of": {"carriers": "electrons"}, "method": {"name": "Boltzmann equation at a constant relaxation time, on r²SCAN's bands with spin–orbit coupling", "program": "The DFT code and BoltzTraP2 26.3.1", "known_error": "In our tests on 18 doped crystals with gaps under 1 eV in r²SCAN, it missed 76 measured coefficients by 24 μV/K in the median, and nine in ten by under 100."}, "notes": ["BoltzTraP2 interpolated the bands from 525 k-points that symmetry leaves distinct, and misses further points near the edges by about 1 meV.", "The undoped values hang on the gap, and the coefficient above all on the assumption that electrons and holes have the same relaxation time.", "Each mass is that of one parabolic band with as many electrons and the same conductivity or Seebeck coefficient. Those are of the electrons alone, and count the undoped crystal's own among them.", "While one sign of carrier conducts, the coefficient depends on how the relaxation time changes with energy, and not on its length. The second set of values has scattering in proportion to the density of states, which in doped crystals missed measurements by more, nearly always falling short, and sometimes had the wrong sign.", "Doping only moves the Fermi level in the static crystal's bands, which is crude at 10²¹ per cm³. Phonon drag and polarons are left out, and whether the crystal can be so doped or so heated isn't calculated."], "caution": "Some of these results are doubtful; see the notes after them.", "values": {"net_doping_per_cm3": [1e+18, 1e+19, 1e+20, 1e+21], "seebeck_coefficient_microvolt_per_K": {"300 K": [-326, -326, -159, -41], "600 K": [139, -86, -234, -85], "900 K": [87, 42, -224, -123]}, "seebeck_coefficient_with_scattering_by_density_of_states_microvolt_per_K": {"300 K": [-3, -259, -108, -14], "600 K": [265, 220, -146, -36], "900 K": [191, 197, 36, -63]}, "seebeck_coefficient_by_axis_microvolt_per_K": {"a": {"300 K": [-306, -329, -163, -42], "600 K": [152, -68, -237, -87], "900 K": [96, 53, -222, -126]}, "c": {"300 K": [-496, -306, -130, -27], "600 K": [-419, -372, -203, -53], "900 K": [-365, -353, -245, -78]}}, "conductivity_over_relaxation_time_1e18_per_ohm_m_s": {"300 K": [0.12, 0.95, 10, 110], "600 K": [2.5, 2.1, 11, 110], "900 K": [8.3, 7.6, 12, 100]}, "conductivity_over_relaxation_time_by_axis_1e18_per_ohm_m_s": {"a": {"300 K": [0.16, 1.2, 13, 150], "600 K": [3.6, 3.0, 15, 150], "900 K": [12, 11, 17, 140]}, "c": {"300 K": [0.037, 0.36, 3.3, 21], "600 K": [0.17, 0.37, 2.9, 19], "900 K": [0.48, 0.61, 2.5, 17]}}, "undoped_seebeck_coefficient_microvolt_per_K": {"300 K": 327, "600 K": 156, "900 K": 92}, "undoped_seebeck_coefficient_with_scattering_by_density_of_states_microvolt_per_K": {"300 K": 452, "600 K": 263, "900 K": 190}, "undoped_seebeck_coefficient_by_axis_microvolt_per_K": {"a": {"300 K": 347, "600 K": 168, "900 K": 100}, "c": {"300 K": -577, "600 K": -421, "900 K": -366}}, "undoped_conductivity_over_relaxation_time_1e18_per_ohm_m_s": {"300 K": 0.12, "600 K": 2.6, "900 K": 8.4}, "undoped_conductivity_over_relaxation_time_by_axis_1e18_per_ohm_m_s": {"a": {"300 K": 0.18, "600 K": 3.8, "900 K": 12}, "c": {"300 K": 0.0079, "600 K": 0.15, "900 K": 0.46}}, "undoped_carriers_of_each_sign_per_cm3": {"300 K": 2e+17, "600 K": 4.7e+18, "900 K": 1.7e+19}, "fermi_level_above_the_conduction_band_bottom_eV": {"300 K": [-0.09, -0.03, 0.06, 0.27], "600 K": [-0.15, -0.1, 0.02, 0.26], "900 K": [-0.18, -0.16, -0.03, 0.23]}, "conductivity_mass_in_electron_masses": {"300 K": [0.3, 0.3, 0.28, 0.26], "600 K": [0.27, 0.27, 0.26, 0.27], "900 K": [0.27, 0.27, 0.27, 0.28]}, "seebeck_mass_in_electron_masses": {"300 K": [1.3, 1.3, 1.4, 1.4], "600 K": [1.4, 1.4, 1.5, 1.5], "900 K": [1.5, 1.5, 1.5, 1.6]}, "highest_power_factor_over_relaxation_time_1e10_W_per_m_K2_s": {"300 K": 30, "600 K": 82, "900 K": 150}, "doping_at_that_power_factor_per_cm3": {"300 K": 2e+20, "600 K": 4e+20, "900 K": 1e+21}, "seebeck_coefficient_at_that_power_factor_microvolt_per_K": {"300 K": -107, "600 K": -134, "900 K": -123}, "gap_of_these_bands_eV": 0.24}, "structure": {"cell": {"a": 2.897, "c": 19.326}, "sites": [["In", "3a", 0, 0, 0], ["Al", "3b", 0, 0, 0.5], ["O", "6c", 0, 0, 0.117]], "relaxed_in": "r²SCAN", "starting_structure": "a calculated one from the Alexandria database"}, "ground_state": {"method": "r²SCAN", "program": "dft", "energy_above_hull_meV_per_atom": 66, "magnetic_order": "none"}, "notes_on_the_results": {"notes": ["The undoped crystal's own electrons and holes change the coefficient by 10 μV/K or more up to 10¹⁸ per cm³ at 300 K, up to 10¹⁹ at 600 K and up to 10²⁰ at 900 K, and the second set's often at heavier doping and lower temperature too. Those values, of which some even have their sign reversed, hang on the gap, and on giving electrons and holes the same relaxation time. r²SCAN usually makes a gap too narrow. HSE06 gives these bands a gap of 0.38 eV.", "The bands have a gap of 0.24 eV, against a gap or overlap of under 0.05 eV without spin–orbit coupling.", "Within 0.3 eV of their bottom, the conduction bands have minima at the zone-boundary point k = (0.5, 0, 0.5) (3 valleys) and at a point near k = (0.33, 0.34, 0.69) (2 valleys, 0.10 eV higher). Here k is in the reciprocal axes of the conventional cell. Valleys with a barrier of under 15 meV between them count as one.", "If the real crystal has a gap, even HSE06 may leave it too narrow or closed, since the structure was relaxed without one, which can move the bonds that set it.", "The values without an axis are for grains of all orientations side by side. It can conduct under 5% as well along c as it does at best, so the coefficient there is of little use, and a few carriers of the other sign can set it.", "The highest power factor is sought among the dopings of 10¹⁷ to 10²¹ per cm³ that give the coefficient the carriers' own sign, and leave the Fermi level within 0.5 eV of the gap. At 900 K it is still rising at one of those limits.", "The remaining notes are on the crystal's structure and ground state.", "The ground state's bands, in r²SCAN, touch or overlap only slightly, and that functional can close a real gap."]}, "run_times": {"this_property": ["r²SCAN+SOC single point with band energies (4 atoms, 400 k-points, bands at 111 k-points): 12 s on 4 vCPUs (AMD EPYC).", "r²SCAN+SOC single point with band energies, 2 runs (4 atoms, 400 k-points): 7 s (bands at 196 k-points) and 8 s (bands at 258 k-points) on 16 vCPUs (AMD EPYC).", "BoltzTraP2, band interpolation and Boltzmann transport (4 atoms, 2 bands, 525 irreducible k-points): 10 s on 4 vCPUs (AMD EPYC).", "BoltzTraP2, band interpolation and search for valleys (4 atoms, 2 bands, 525 irreducible k-points): 9 s on 4 vCPUs (AMD EPYC).", "Together these used 6.1 vCPU-minutes."]}}